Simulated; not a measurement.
{"formula": "W3MoSe8", "space_group": "P-6m2", "property": "point defect", "of": {"defect": "W vacancy", "site": ["W", "1a", 0, 0, 0]}, "method": {"name": "r²SCAN+rVV10 supercell at one k-point, searched from several starting structures in PBEsol, corrected for its size, and set against HSE06's band edges", "program": "VASP 6.6.1, with our DFT code for the band edges and the permittivity, and pydefect 0.10.1 for the correction", "known_error": "This sort of defect wasn't checked systematically, but donors' levels deeper than 0.1 eV were 0.4 eV from measured ones on average, and anion vacancies' 0.6 eV; formation energies were 0.5 eV off for Schottky and Frenkel pairs, nearly all in halides, and a like calculation of neutral oxygen vacancies was 0.8 eV off."}, "caution": "Some of these results are doubtful; see the notes after them.", "structure": {"cell": {"a": 3.301, "c": 26.27}, "sites": [["W", "1a", 0, 0, 0], ["W", "2h", "1/3", "2/3", 0.2502], ["Mo", "1b", 0, 0, 0.5], ["Se", "2g", 0, 0, 0.1868], ["Se", "2g", 0, 0, 0.3136], ["Se", "2h", "1/3", "2/3", 0.0634], ["Se", "2h", "1/3", "2/3", 0.4369]], "relaxed_in": "r²SCAN+rVV10", "starting_structure": "a calculated one from the Alexandria database"}, "values": {"host_band_gap_eV": 1.43, "stable_charges": [1, 0, -1, -2], "further_charges_may_be_stable": true, "transition_levels": [{"charges": "+1/0", "above_valence_band_eV": 0.11, "below_conduction_band_eV": 1.32}, {"charges": "0/-1", "above_valence_band_eV": 0.54, "below_conduction_band_eV": 0.89}, {"charges": "-1/-2", "above_valence_band_eV": 0.75, "below_conduction_band_eV": 0.68}], "formation_energy_with_fermi_level_at_valence_band_top_eV": {"+1": 3.34, "0": 3.45, "-1": 3.99, "-2": 4.75}, "formation_energy_with_fermi_level_in_mid_gap_eV": 3.28, "growth_for_these_energies": {"favours_the_defect": "most", "chemical_potentials_from_elements_at_0_K_eV": {"W": -1.84}, "in_equilibrium_with": ["elemental Se", "solid WSe₂ from the Materials Project"]}, "opposite_growth": {"chemical_potentials_from_elements_at_0_K_eV": {"W": 0.0}, "in_equilibrium_with": ["elemental W"], "adds_to_formation_energy_eV": 1.84}, "unpaired_electrons": {"+1": 1, "0": null, "-1": null, "-2": 0}, "capture_of_a_carrier": {"charge_before": 0, "captures": "electron", "zero_phonon_line_eV": 0.89, "relaxation_energy_eV": 0.08, "mean_phonon_energy_meV": null, "huang_rhys_factor": null, "classical_barrier_to_nonradiative_capture_eV": null, "emission_peak_if_radiative_eV": 0.81, "emission_width_at_300_K_eV": 0.15}}, "ground_state": {"method": "r²SCAN+rVV10", "program": "our DFT code", "energy_above_hull_meV_per_atom": 1, "magnetic_order": "none"}, "notes_on_the_results": {"notes": ["Charges from +2 to −4 were calculated, in a supercell of 108 atoms whose images lie 9.9 Å apart. There, at one mean-value k-point, away from Γ, VASP relaxed 41 defect structures with PBEsol, and then, with r²SCAN+rVV10, the best at each charge that the defect held. A relaxation stops, often at its first step in the second functional, once it is predicted to gain under 4 meV more in the first or 8 meV in the second, and that gain is counted. One that runs out of steps may have up to 50 meV left. The size correction (after Kumagai and Oba) uses a static permittivity taken as 6.5 to 15.0 by axis. In our DFT code's perturbation theory with r²SCAN a polar vibration is too near zero in frequency to fix the permittivity, and that vibration is taken as real and very soft. Of two sites it is on the one that is lowest at a charge of −4, by 0.14 eV in PBEsol. Its other charges were started only there, and on another site its levels may differ.", "Aligned by the mean electrostatic potential, HSE06's valence-band top lies 0.19 eV below r²SCAN+rVV10's, and its conduction-band bottom 0.20 eV above r²SCAN+rVV10's, whose gap is 1.04 eV with the supercell's settings. These values leave out spin–orbit coupling, which narrows the ground state's gap by 0.07 eV. Unless it is said below, a deep level stays put while those edges move, so its depth changes by that edge's shift.", "At a charge of −2, its 6 nearest Se (at first 2.53 Å away) move by up to 0.1 Å outwards and 0.4 Å inwards. At a charge of −1, with three unpaired electrons and 73% of the atoms' spin on four W and two Se, its 6 nearest Se (at first 2.53 Å away) move about 0.05 Å inwards. At a charge of 0, with two unpaired electrons and 71% of the atoms' spin on three Se and two W, its 6 nearest Se (at first 2.53 Å away) move by up to 0.2 Å outwards and 0.3 Å inwards. At a charge of +1, with one unpaired electron and 39% of the atoms' spin on three W and one Se, its 6 nearest Se (at first 2.53 Å away) move by up to 0.1 Å outwards and 0.3 Å inwards.", "These energies put the crystal 1 meV per atom above its competing phases of other formulas, which is within the functional's error, so it is taken as level with them, which narrows the chemical potentials' range or fixes them.", "At a charge of 0 the defect can capture an electron from the conduction-band bottom, which frees 0.89 eV. The atoms then move, by 3.7 amu^½ Å in mass-weighted distance, and give 0.08 eV to phonons, so the emission peaks at 0.81 eV. They relax too little within the cell for the phonons' energy to be told from noise, but by a classical estimate the band is 0.15 eV wide at half its height at 300 K. As it came, that energy is 17 meV, for a Huang–Rhys factor of 4.6, which is only for information. The two states' parabolas cross 2.0 eV up, which is the classical barrier to capture without light. Any error in HSE06's gap passes into these energies. With so little relaxation the barrier can't be told from noise either. In our tests in GaN, this method's emission peaks were 0.15 to 0.9 eV too low.", "At a charge of −2 or above, the vacancy's holes can bond the anions around it in many ways. So further starting structures brought those anions together, or moved one towards the empty site. The most promising new structures, if any, were also relaxed in r²SCAN+rVV10, and count where it finds them clearly lower. A still lower one isn't ruled out. The spin isn't settled, since with no unpaired electrons the charge of 0 lies only about 0.09 eV higher than with two; and with one unpaired electron the charge of −1 lies only about 0.01 eV higher than with three. Not every starting structure settled in the search for a distortion that traps a hole at a charge of −2, so a lower state at a charge of −1 may have been missed.", "These further numbers aren't settled. A state at a charge of +2 isn't counted, since a carrier is too loosely held for this method to be trusted on its energy. A state at a charge of −4 isn't counted, since some of the charge is in a band. If they are counted, then by r²SCAN+rVV10's own states, at +2, +1, 0, −1, −2 and −4, (+2/+1) lies 0.10 eV above the valence-band top, and (−1/−4) lies 0.60 eV above the valence-band top. A carrier in a wide orbital is counted from its band edge there, and moves with it from r²SCAN to HSE06. The energy of so spread an electron depends on the cell. At its one k-point, the perfect crystal's lowest empty level lies 0.22 eV above the conduction-band bottom. The energy of so spread a hole depends on the cell. At its one k-point, the perfect crystal's highest filled level lies 0.22 eV below the valence-band top. The formation energy in mid-gap is then 2.93 eV, under the conditions of growth that favour the defect most.", "The level (+1/0) lies inside r²SCAN's own valence band, and would leave the gap if it moved with that edge to HSE06's. The level (+1/0) lies so near the valence-band top that the charge +1 may not be stable. The charge −1 is stable by only 0.10 eV, which is within this method's error, so it may not be stable at all. Each charge's spin was chosen at a k-point that splits degenerate levels, and in PBEsol unless another came close there, so a higher one may be the true one.", "The remaining notes are on the crystal's structure and ground state.", "The crystal's relaxation began in space group P3m1 with 12 atoms in the primitive cell, and ended within 0.03 Å of the higher symmetry of space group P-6m2.", "At its size, the gap in r²SCAN+rVV10 is typically 20 to 40% too narrow, by our tests, and can be under half the real one."]}, "run_times": {"this_property": ["Our DFT code, r²SCAN single point, 2 runs (12 atoms): 9 s (49 k-points) and 20 s (242 k-points) on 4 vCPUs (AMD EPYC).", "Our DFT code, r²SCAN single point with band energies, 3 runs (12 atoms): from 17 s (49 k-points, bands at 18 k-points) to 22 s (49 k-points, bands at 47 k-points) on 4 vCPUs (AMD EPYC), summing to 59 s.", "Our DFT code, HSE06 single point with band energies (12 atoms, 64 k-points, bands at 3 k-points): 82 s on 16 vCPUs (AMD EPYC).", "Our DFT code, r²SCAN DFPT Γ-point phonons, permittivity and Born charges with their ground state (12 atoms, 200 k-points, further k-points of its own for the field's response): 2.3 min on 16 vCPUs (AMD EPYC).", "pydefect, finite-size charge corrections, 39 runs: 2 to 4 s each on 4 vCPUs, summing to 1.9 min.", "Its runs, timed or not, include those on the perfect crystal, and any on an element, but not those behind its hull of competing phases."]}}